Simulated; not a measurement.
{"defect": "Mg in place of Ga", "passivant": "H", "place": "3.5 Å into the GaN from interface 1, the Ga face, (0001), of GaN under Al₂SiO₅", "stack": "Al₂SiO₅ on GaN(0001)", "series": ["H beside an impurity on one Ga site of GaN (at Ga113) in a stack of Al₂SiO₅ on GaN(0001), by the impurity"], "model": "The clean cell has 275 atoms and is 11.5 × 11.5 Å in the plane. It repeats 13 Å of GaN and 11 Å of amorphous Al₂SiO₅, with no vacuum. The cell is a periodic stack of 13 Å of GaN(0001), at its own r²SCAN lattice in the plane, and 11 Å of amorphous Al₂SiO₅, of about 2.8 g/cm³. The channel's two faces have 14 Ga–O, 7 N–Al, 5 N–Si, 3 N–H and 1 Ga–H bonds. The film has just enough oxygen to close every shell. The learned potentials NEP89 and PET-MAD melted the film and cooled it over about 110 ps, with restraints that kept the faces' chosen bonds, the layers and a small dipole, and kept it from crystallising. It was chosen from several such quenches for a clean gap and a weak field in the channel, in r²SCAN. r²SCAN made and undid 12 defects in it, to let it settle, and relaxed its atoms and its period. A real interface has many local structures, and this is only one model.", "method": "Plane-wave PAW DFT in our DFT code, with waves that fade out about a cutoff of 510 eV and end at 561, the one k-point (¼, ¼, ¼) and 0.01 eV of Gaussian smearing. The meta-GGA r²SCAN and the screened hybrid HSE06 each relaxed all the atoms, at a fixed lattice. The learned potential PET-MAD, which knows no charge, relaxed 52 starts of the bare defect and 138 with the passivant, and proposed their forms. Rough neutral single points, and then the relaxed states' orbitals, suggested which charges could be stable with the Fermi level between about -0.2 and 3.5 eV on HSE06's scale below. No charge past ±4 was tried, nor past ±2 in a cell that differs from the clean one only by an O atom or an added H. r²SCAN relaxed the likeliest forms, and any that were built by rule, with the charge +3, +2, +1, 0 or −1 when bare and +2, +1 or 0 with the passivant. In each charge that the bare defect or the passivated one held, it also relaxed any new form among the lowest two that another learned potential found from those forms and 32 or more distortions. For the bare and the passivated defect that search had two rounds, whose starts and forms are counted together, repeats included. The second had more and other distortions, and handed up to twice as many forms to r²SCAN. HSE06 relaxed the lowest of them, and further starts. Each charge's lowest state was then solved again with a free spin and a search for lower electronic states. A charge counts only if it stays at the defect, and its periodic images are removed by this study's own solution of Komsa and Pasquarello's model for layered dielectrics. The single points are only of the charges that HSE06 holds. So small a cell can't show a shallow level. A layer's band edges are calculated apart, in the same functional on a k-mesh, and lined up by the potential at its inner atoms. They are the bulk material's, and lack a thin layer's confinement, though a monolayer's are those of the lone sheet. A crystal's have r²SCAN's shift from spin–orbit coupling, which nothing else has, and a glass's lie in the tails of its bands. No energy has vibrations or temperature.", "known_errors": "Against 10 measured activation energies of H₂'s reaction with dangling bonds and of the H's loss, with zero-point terms, HSE06 was 0.35 eV off on average (16% of their size). That missed our marks, but beat predicting no change between like cases. The others' mean misses were: HISS 0.36 eV (17%), r²SCAN 0.39 eV (18%). At the Si and Ge of a channel, its barriers counted from H₂ in the gas were on average 0.33 eV too low (21%), and its energies to free an H atom 0.48 eV too high (18%). Some of the measured barriers count from H₂ dissolved in the oxide, which could move that first error by 0.1 eV (6%) either way. Those are all in Si, SiGe, SiC or SiO₂, and no other material's, passivant's or step's energy was checked. r²SCAN's anharmonic X–H stretches were on average 2.6% from 12 measured ones, some of them on free surfaces. That failed our check, as it did no better between like cases than predicting no change. Against 10 measured levels of dangling bonds at Si and SiC under SiO₂, HSE06 was 0.58 eV off on average (28% of the gap). That failed our check, as it did no better between like cases than predicting no change. On Si its +1/0 levels were on average 0.31 eV too low (28%), and its 0/−1 levels 0.13 eV too high (12%). On SiC those of a C adatom over a second-layer C, which may not be the measured centre, were 2.01 eV too high (62%). On the hollow site, which was tried afterwards, its +1/0 level was 0.43 eV too low (13%), and its 0/−1 level 0.92 eV too high (28%). Against 46 measured levels of main-group defects in bulk crystals, placed in the middle of such stacks' channels, HSE06 gave a value for 43, and was 0.13 eV off on average (7% of the gap). That missed our marks, but beat predicting no change between like cases. Against 24 measured levels of transition metals placed likewise, HSE06 was 0.18 eV off on average (13% of the gap). That passed our check. Against 9 measured levels in insulators, which are less surely assigned, HSE06 gave a value for 7, and was 0.54 eV off on average (8% of the insulator's calculated gap), mostly too low. That missed our marks, but beat predicting no change between like cases. Against 36 measured valence offsets at insulators, HSE06 was 0.73 eV off on average (36% of their size), mostly too low. That missed our marks, but beat predicting no change between like cases. HSE06's isotropic hyperfine couplings were a median of 22% from 9 measured ones. That missed our marks, but beat predicting no change between like cases. A 4×4 k-mesh moved r²SCAN's formation energies of seven defects by up to 0.03 eV (about 1%) in a stack on Si that is 12 Å wide, and a Si vacancy's by 0.18 eV (about 5%) in one of 11 Å. The search for forms had one round unless the method says two, and it can miss a lower one, above all in a glass. After one round, a harder search put some charge over 0.1 eV lower in r²SCAN in 18 of 70 random defects, by 0.55 eV on average (19% of those formation energies) and up to 1.3. After two, a third round did so in 8 of 50 others, by 0.47 eV on average (23% of those formation energies) and up to 1.0. A state with fewer than two unpaired electrons had our DFT code's light search for lower electronic states, and its standard one lowered none of 180 such states. In 139 defects, VASP's r²SCAN levels on the same structures differed by 0.02 eV on average (0.8% of the first layer's HSE06 gap). In 73 cases drawn at random, a wider search from another seed found a passivated form over 0.1 eV lower in r²SCAN for 21, by up to 3.44 eV (74% of its binding energy). In 69 cases, VASP's r²SCAN binding energy on the same structures differed by 0.03 eV on average (0.5%).", "notes": ["The lone interstitial: In HSE06's charge +1 it brings the new bonds Ga55–H276 and N70–H276. In HSE06's charge −1 it brings the new bonds Ga46–H276, Ga55–H276 and Ga60–H276.", "With the passivant: Other charges were tried only in r²SCAN, which gave none that HSE06 took up. This cell can't show a shallow level.", "With the passivant: In charge 0 it lies 1.4 Å into the GaN from interface 1, the Ga face, (0001), of GaN under Al₂SiO₅."], "conventions": "Edges, levels and orbitals count from each functional's own valence edge of GaN, where that layer comes nearest to the bare defect, though a lone interstitial inside that layer counts from the edge at its own place. A built-in field makes that edge vary with depth, which moves any energy that changes the charge. A binding energy is what it takes to remove the passivant, and a reaction energy is negative where passivation gives energy off. An energy at an edge or at mid-gap has the Fermi level there in GaN, and each defect in its lowest held charge. Atoms keep their numbers in the clean stack, added ones follow those, and z runs across the layers. Each near atom is at its periodic image nearest the defect, so a bond may cross the cell's edge. An IAO charge is an atom's charge in our DFT code's intrinsic atomic orbitals.", "band_edges_eV": {"HSE06": {"GaN": {"valence": 0.0, "conduction": 3.21}, "amorphous Al₂SiO₅": {"valence": -0.78, "conduction": 4.93}}, "HISS": {"GaN": {"valence": 0.0, "conduction": 4.06}, "amorphous Al₂SiO₅": {"valence": -1.03, "conduction": 5.73}}, "TASK": {"GaN": {"valence": 0.0, "conduction": 3.11}, "amorphous Al₂SiO₅": {"valence": -0.62, "conduction": 5.9}}, "r²SCAN": {"GaN": {"valence": 0.0, "conduction": 2.36}, "amorphous Al₂SiO₅": {"valence": -0.52, "conduction": 4.1}}, "G₀W₀ from HSE06, in the bulk crystal, on HSE06's scale, with no like correction to the defect's levels": {"known_error": "G₀W₀'s edges aren't shown to be better than the hybrids'. It has no vertex terms or vibrations, its gap of Si is 1.41 eV, or 26% over the 1.12 measured at room temperature, and a start from r²SCAN made seven crystals' gaps 6 to 15% narrower.", "GaN": {"valence": -0.8, "conduction": 3.11}}}, "binding_energy_eV": {"against a free H atom": {"with both in charge 0": {"HSE06": 4.19, "HISS": 4.48}, "at the valence edge": {"HSE06": 4.19, "HISS": 4.48, "r²SCAN": 3.84}, "at mid-gap": {"HSE06": 2.8, "HISS": 2.81, "r²SCAN": 2.66}, "at the conduction edge": {"HSE06": 1.2, "HISS": 0.78, "r²SCAN": 1.48}}, "against interstitial H, as found at one place 5.1 Å into the GaN": {"at the valence edge, where HSE06 gives that the charge +1": {"HSE06": 1.29, "r²SCAN": 1.45}, "at mid-gap, where HSE06 gives that the charge +1": {"HSE06": 1.5, "r²SCAN": 1.45}, "at the conduction edge, where HSE06 gives that the charge −1": {"HSE06": 0.62, "r²SCAN": 1.06}}}, "reaction_energy_at_mid-gap_eV": {"exchanging atoms with H₂ molecules": {"HSE06": -0.54, "HISS": -0.55, "r²SCAN": -0.33}}, "effect on the gap of GaN": {"bare, it has a deep level in the gap; with the passivant, it is neutral across the gap": ["HSE06", "HISS"], "bare, it has the charge −1 across the gap, as a fixed charge or an ionised acceptor; with the passivant, it is neutral across the gap": ["r²SCAN"]}, "lowest_held_charges_as_the_Fermi_level_rises_through_that_gap": {"bare": {"HSE06": ["0", "−1"], "HISS": ["0", "−1"], "TASK": ["0", "−1"], "r²SCAN": ["−1"]}, "passivated": {"HSE06": ["0"], "HISS": ["0"], "r²SCAN": ["0"]}}, "charge_transition_levels_eV": {"bare": {"0/−1": {"HSE06": 0.22, "HISS": 0.35, "TASK": 0.07}}, "passivated": "No deep level was found."}, "agreement_of_the_functionals": {"spread_of_the_binding_energy_at_mid-gap": "0.15 eV, or 5% of HSE06's binding energy", "all_give_the_reaction_with_the_elements_one_sign": true, "all_give_one_effect_on_the_gap": false}, "bare_at_mid-gap_in_HSE06": [{"charge": "−1", "net_spin_moment_mu_B": 0, "atoms": [{"atom": "Mg276", "bonds_angstrom": {"N97": 2.029, "N96": 2.035, "N101": 2.046, "N128": 2.059}, "bond_angles_degrees": [108.4, 108.9, 109.2, 109.6, 110.0, 110.7], "iao_charge": 1.63}], "new_bonds_angstrom": {"N96–Mg276": 2.04, "N97–Mg276": 2.03, "N101–Mg276": 2.05, "N128–Mg276": 2.06}, "largest_move_of_a_host_atom_angstrom": {"within 5 Å": 0.1, "beyond": 0.05}, "included_correction_for_periodic_images_eV": 0.11}], "passivated_in_HSE06": [{"charge": "0", "net_spin_moment_mu_B": 0, "atoms": [{"atom": "Mg276", "bonds_angstrom": {"N97": 2.016, "N96": 2.024, "N101": 2.045, "N128": 2.092}, "bond_angles_degrees": [108.6, 108.9, 108.9, 109.5, 110.1, 110.8], "iao_charge": 1.63}, {"atom": "H277", "bonds_angstrom": {"O161": 0.968}, "iao_charge": 0.4}], "new_bonds_angstrom": {"N96–Mg276": 2.02, "N97–Mg276": 2.02, "N101–Mg276": 2.05, "N128–Mg276": 2.09, "O161–H277": 0.97}, "largest_move_of_a_host_atom_angstrom": {"within 5 Å": 0.24, "beyond": 0.07}, "included_correction_for_periodic_images_eV": -0.02, "near_atoms_angstrom": {"N128": [-0.5, 0.23, -0.05], "Ga146": [1.26, 0.8, 0.23], "Ga141": [-0.97, -1.53, 0.47], "Mg276": [-0.52, 0.27, -2.14], "H277": [0.52, -0.27, 2.14], "O161": [1.25, 0.36, 2.23], "Ga145": [2.15, -2.22, 0.33], "N101": [1.34, 0.81, -2.81], "O157": [-1.88, 1.1, 2.42], "O156": [-1.25, -1.82, 2.41], "N96": [-0.96, -1.59, -2.81], "O160": [2.08, -2.14, 2.2], "N97": [-1.86, 1.61, -2.8], "Ga108": [-2.69, -2.02, -2.15], "Al212": [2.79, -0.63, 3.03], "Al265": [0.93, 1.04, 4.0], "Ga109": [-3.55, 1.06, -2.14], "Si255": [-1.2, -1.26, 3.96], "O201": [0.09, -0.42, 4.36]}}], "hydrogen's_vibrations_in_r²SCAN": {"charge": "0", "stretches_with_only_that_bond's_atoms_moving_per_cm": [{"bond": "O161–H277", "length_angstrom": 0.972, "with_H": {"harmonic": 3631, "anharmonic_fundamental": 3437}, "with_D": {"harmonic": 2643, "anharmonic_fundamental": 2540}}], "harmonic_modes_of_its_H_with_all_other_atoms_held_per_cm": [700, 1051, 3529], "their_zero_point_energy_eV": {"H": 0.327, "D": 0.232}}, "higher_forms_with_the_passivant": {"charge 0": {"HSE06": [{"eV_higher": 0.05, "net_spin_moment_mu_B": 0, "new_bonds_angstrom": {"N96–Mg276": 2.02, "N97–Mg276": 2.01, "N101–Mg276": 2.03, "N128–Mg276": 2.3, "N128–H277": 1.04}}], "r²SCAN": [{"eV_higher": 0.04, "net_spin_moment_mu_B": 0, "new_bonds_angstrom": {"N96–Mg276": 2.02, "N97–Mg276": 2.01, "N101–Mg276": 2.03, "N128–Mg276": 2.27, "N128–H277": 1.04}}, {"eV_higher": 0.38, "net_spin_moment_mu_B": 0, "new_bonds_angstrom": {"N96–Mg276": 2.02, "N97–Mg276": 2.15, "N97–H277": 1.02, "N101–Mg276": 2.04, "N128–Mg276": 2.05}}, {"eV_higher": 0.46, "net_spin_moment_mu_B": 0, "new_bonds_angstrom": {"N96–Mg276": 2.02, "N97–Mg276": 2.02, "N101–Mg276": 2.19, "N101–H277": 1.03, "N128–Mg276": 2.05}}, {"eV_higher": 0.54, "net_spin_moment_mu_B": 0, "new_bonds_angstrom": {"N96–Mg276": 2.03, "N97–Mg276": 1.97, "N101–H277": 1.02, "N128–Mg276": 1.97, "Mg276–H277": 1.85}}, {"eV_higher": 0.58, "net_spin_moment_mu_B": 0, "new_bonds_angstrom": {"N96–Mg276": 1.97, "N97–H277": 1.03, "N101–Mg276": 2.05, "N128–Mg276": 1.98, "Mg276–H277": 1.83}}, {"eV_higher": 0.98, "net_spin_moment_mu_B": 0, "new_bonds_angstrom": {"N96–Mg276": 2.03, "N97–Mg276": 2.04, "N101–Mg276": 2.05, "N102–H277": 1.01, "Ga114–H277": 1.89, "N128–Mg276": 2.06}, "broken_bonds_angstrom": {"N102–Ga114": 2.81}}]}}, "charges_tried_and_not_held_with_the_passivant": {"r²SCAN": {"+2": "a hole lay in the stack's own filled states, wholly or in part", "+1": "the charge or a change of bonds went elsewhere in the stack"}}, "run_times": ["r²SCAN relaxation in our DFT code, 24 runs (275 to 276 atoms): 118 to 699 s each on 16 vCPUs (AMD EPYC, AMD EPYC 9755, AMD EPYC 9R45, Intel Xeon, Intel Xeon 6975P-C, Intel Xeon Platinum 8259CL, Intel Xeon Platinum 8488C).", "search of the defect's forms with the learned potential PET-MAD, 6 runs (275 to 276 atoms): 166 to 785 s each on 16 vCPUs (AMD EPYC).", "r²SCAN single point with a search for lower states in our DFT code, 4 runs (275 to 276 atoms): 134 to 698 s each on 16 vCPUs (AMD EPYC, AMD EPYC 9755, Intel Xeon).", "r²SCAN rough single points on the proposed forms in our DFT code, 15 runs (275 to 276 atoms): 119 to 240 s each on 16 vCPUs (AMD EPYC, AMD EPYC 9755, Intel Xeon, Intel Xeon 6975P-C).", "r²SCAN relaxation in our DFT code, 29 runs (275 to 276 atoms): 12 to 50 s each on one H100.", "relaxations with a learned potential, and not DFT, 11 runs (275 to 276 atoms): 9 to 17 s each on one shared H100.", "r²SCAN single point with a search for lower states in our DFT code, 3 runs (275 to 276 atoms): 14 to 18 s each on one H100.", "HSE06 relaxation in our DFT code, 4 runs (275 to 276 atoms): 321 to 426 s each on 16 vCPUs (AMD EPYC).", "HSE06 single point with a search for lower states in our DFT code (275 atoms): 43 s on one H200.", "HSE06 relaxation in our DFT code, 6 runs (275 to 276 atoms): 14 to 49 s each on one H100.", "HSE06 single point with a search for lower states in our DFT code, 3 runs (275 to 276 atoms): 40 to 52 s each on one H100.", "HISS single point with a search for lower states in our DFT code, 4 runs (275 to 276 atoms): 65 to 75 s each on one H100.", "TASK single point with a search for lower states in our DFT code, 2 runs (275 atoms): 19 to 25 s each on one H100.", "TASK single point with a search for lower states in our DFT code (275 atoms): 131 s on 16 vCPUs (AMD EPYC).", "r²SCAN displacements of hydrogen in our DFT code (276 atoms): 971 s on 16 vCPUs (AMD EPYC 9755).", "HSE06 relaxation in our DFT code (276 atoms): 739 s on 32 vCPUs (Intel Xeon).", "HSE06 single point with a search for lower states in our DFT code, 3 runs (276 atoms): 1,349 to 2,276 s each on 32 vCPUs (Intel Xeon)."]}